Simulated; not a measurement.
{"formula": "CaRu6P4", "space_group": "P-6m2", "property": "Bader charges", "method": {"name": "r²SCAN, with Bader's analysis of the density", "program": "our DFT code", "known_error": "In our tests on over 100 crystals, our DFT code's and VASP's mean charges of an element differed by 0.01 e in the median, and by about 0.3 e at most, in perchlorates, where our DFT code's match a calculation with all the electrons."}, "notes": ["Sites are numbered by element in the order of the structure's list, and are given only where an element's atoms differ by 0.05 e or more.", "A Bader charge is not an oxidation state: in a salt it's usually smaller, and in an alloy it also counts how the atoms share the space.", "Our own script averages the atoms' charges, and gives any maximum of the density on a bond between two like atoms of a non-metal or metalloid to those atoms.", "Electrons between the atoms, as in an electride, count as an atom's unless the density has a maximum there."], "values": {"mean_charges_e": {"Ca": 1.36, "Ru": 0.02, "P": -0.37}, "charges_of_unlike_sites_e": {"Ru1": 0.12, "Ru2": -0.08, "P1": -0.21, "P2": -0.42}, "mean_basin_volumes_Å3": {"Ca": 11.5, "Ru": 14.5, "P": 13.6}}, "structure": {"cell": {"a": 6.951, "c": 3.659}, "sites": [["Ca", "1a", 0, 0, 0], ["Ru", "3j", 0.5369, 0.4631, 0], ["Ru", "3k", 0.2006, 0.7994, 0.5], ["P", "1c", "1/3", "2/3", 0], ["P", "3k", 0.812, 0.188, 0.5]], "relaxed_in": "r²SCAN", "starting_structure": "a calculated one, made by putting other elements into a structure from the Materials Project or the Crystallography Open Database and relaxing it with the learned potential PET-OMat"}, "ground_state": {"method": "r²SCAN", "program": "our DFT code", "energy_above_hull_meV_per_atom": 22, "magnetic_order": "none"}, "run_times": {"this_property": ["Our DFT code, r²SCAN single point with Bader charges (11 atoms, 686 k-points): 49 s on 4 vCPUs (AMD EPYC)."]}}